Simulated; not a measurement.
{"material": "Ga0.75Sc0.25N with Lu on 2.08% of the cation sites, stress-free", "series": ["Wurtzites with 1 Lu on cation sites, in a cell of 48 formula units, stress-free: the host changes", "Ga0.75Sc0.25N with 1 X on cation sites, in a cell of 48 formula units, stress-free: the element X changes", "Ga0.75Sc0.25N with n Lu on cation sites, in a cell of 48 formula units, stress-free: the number n changes"], "method": "Plane-wave PAW DFT in our DFT code, with static nuclei, in a neutral periodic cell of 48 formula units, Ga35Sc12LuN48. Structures were searched with the learned potential PET-MAD, which also proposed the steps, and relaxed on r²SCAN+rVV10's forces at the k-point (¼, ¼, ¼). Values in r²SCAN, PBEsol and LDA are each relaxed again in that functional, on its own lattice, and HSE06's are single points on the r²SCAN+rVV10 structures. Energies, gaps and charges are taken on four k-points that include Γ, after a search for lower electronic states, which also tries spin in the main method, and in the others if the gap is narrow. A gap is between the last filled and the first empty level there, a defect's included. The smooth cutoff is centred at 570 eV, or 510 eV in HSE06. The cell's size and c/a are free, and it keeps its hexagonal shape. The cations are in one fixed quasi-random arrangement. Coordinations are Hoppe's effective ones, with their weighted bond lengths. The dopants' and vacancies' sites aren't searched again in the reversed state, so it can differ in energy. Uniform reversal is a climbing elastic band on which the columns of atoms along c are held in step. The atoms are otherwise free. A barrier is its top over the starting state. That top wasn't tested for a second unstable direction, so a lower way may lie beside it. The polarisation is half the charge that a reversal moves along c, by Berry phases. Those phases, and the images' and the reversed state's energies, are at (¼, ¼, ¼). The steepest slope is the field along c at which the band's own path would run downhill throughout. Nothing is relaxed in a field, so it only estimates the intrinsic coercive field. Real films switch by nuclei and moving walls, at lower fields. The free path holds no atoms, and its barrier depends on the cell's size. It was searched with PET-MAD, on which its way between the saddles rests. The other methods have only the saddle that is highest in the main one.", "known_errors": ["The checks against measurements give mean differences, for r²SCAN+rVV10 unless another method is named. Our marks were set beforehand. A value's is in brackets, and changes between compositions or stresses have to be within 50% of their size, with 80% going the right way.", "The polarisation, against the remanent one of AlScN, AlBN, AlYN, AlGdN, GaScN and ZnMgO films: 7% off on 15 values (mark 10%); the changes are 37% off; 6 of 6 go the right way. This met our marks.", "The steepest slope of a uniform reversal's energy against its polarisation, in stress-free cells, against alloy films' coercive fields: 4.0 times as large on 9 values (mark 50%). This missed our marks. In clamped AlScN it's 6 times. Films switch by nuclei and moving walls.", "That slope's relative changes, against those of coercive fields: the changes are 39% off; 12 of 14 go the right way. This met our marks.", "Barriers have no measured values. Other dopants weren't checked, nor the effects of vacancies.", "VASP's r²SCAN+rVV10 differs by 1% on 6 barriers (of 228 meV per formula unit on average).", "In undoped crystals, on 24 barriers (of 409 meV per formula unit on average), the differences from the RPA are 3% for r²SCAN+rVV10, 4% for r²SCAN, 8% for PBEsol, 4% for LDA and 2% for HSE06.", "The free path is searched twice, the second time harder, and the lower sound one is kept. ", "Our DFT code warns that the Berry phases' mesh is coarse, but 2×2×4 k-points changed 7 polarisations by 0.2% at most.", "Another quasi-random arrangement of the dopants changed 12 uniform barriers by 4% on average, and 19 meV per formula unit at most."], "starting_state": {"r²SCAN+rVV10": {"a_A": 3.277, "c_A": 5.2, "c_over_a": 1.586, "mean_u": 0.3841, "least_and_most_buckling_of_a_column_A": [0.47, 0.66], "volume_per_cation_site_A3": 24.18, "by_element": {"Ga": {"coordination": 4.0, "bond_A": 1.957, "bader_charge_e": 1.65}, "Sc": {"coordination": 4.0, "bond_A": 2.076, "bader_charge_e": 1.89}, "Lu": {"coordination": 4.0, "bond_A": 2.144, "bader_charge_e": 1.93}, "N": {"coordination": 3.9, "bond_A": 1.983, "bader_charge_e": -1.71}}}, "gap_eV": {"r²SCAN+rVV10": 2.82, "HSE06": 3.64}}, "uniform_reversal": {"by the layered hexagonal structure": {"motion": "Each buckled layer flattens, and buckles the other way.", "barrier_meV_per_formula_unit": {"r²SCAN+rVV10": 256.2, "r²SCAN": 267.0, "PBEsol": 236.3, "LDA": 239.4, "HSE06": 264.7}, "polarisation_uC_per_cm2": {"r²SCAN+rVV10": 120.1, "r²SCAN": 120.0, "PBEsol": 120.3, "LDA": 122.4}, "steepest_slope_as_a_field_there_and_back_MV_per_cm": {"r²SCAN+rVV10": [24.7, 24.3], "r²SCAN": [25.6, 25.3], "PBEsol": [22.7, 22.6], "LDA": [23.2, 23.0]}, "reversed_state's_energy_meV_per_formula_unit": {"r²SCAN+rVV10": 4.2, "r²SCAN": 3.9, "PBEsol": 3.4, "LDA": 3.8}, "r²SCAN+rVV10": {"anions'_mean_travel_against_the_cations_A": 1.209, "effective_charge_of_an_anion_over_that_travel_e": -3.0, "images": {"charge_switched_uC_per_cm2": [0.0, 6.7, 16.4, 30.3, 51.5, 82.1, 120.7, 159.2, 189.6, 210.4, 224.2, 233.8, 240.3], "energy_meV_per_formula_unit": [0.0, 11.1, 44.1, 95.5, 161.0, 226.1, 256.0, 226.2, 161.9, 97.8, 47.5, 15.1, 4.2], "largest_force_left_eV_per_A": 0.03}}, "top": {"r²SCAN+rVV10": {"a_A": 3.427, "c_A": 4.57, "c_over_a": 1.333, "mean_u": 0.5008, "least_and_most_buckling_of_a_column_A": [-0.01, 0.0], "volume_per_cation_site_A3": 23.25, "by_element": {"Ga": {"coordination": 3.9, "bond_A": 1.989, "bader_charge_e": 1.68}, "Sc": {"coordination": 4.6, "bond_A": 2.12, "bader_charge_e": 1.9}, "Lu": {"coordination": 4.7, "bond_A": 2.18, "bader_charge_e": 1.94}, "N": {"coordination": 4.1, "bond_A": 2.022, "bader_charge_e": -1.74}}}, "gap_eV": {"r²SCAN+rVV10": 1.96, "HSE06": 2.73}}}}, "lowest_free_path_found": {"search": "PET-MAD relaxed 10 paths, towards 1 reversed state. The one that was kept, by its r²SCAN+rVV10 top, began as the route by the layered hexagonal structure, taken by single columns. It has 19 high summits in PET-MAD, of which r²SCAN+rVV10 refined 2.", "barrier_meV_per_formula_unit": {"r²SCAN+rVV10": 90.7, "r²SCAN": 86.8, "PBEsol": 84.7, "LDA": 89.3, "HSE06": 84.5}, "r²SCAN+rVV10": {"barrier_eV_per_cell": 4.35, "barrier_over_the_lowest_uniform_one": 0.35, "columns_at_the_top": {"under a fifth of the way": 15, "on their way": 1, "over four fifths of the way": 8}}, "top": {"r²SCAN+rVV10": {"a_A": 3.3, "c_A": 5.209, "c_over_a": 1.578, "mean_u": 0.4631, "least_and_most_buckling_of_a_column_A": [-0.67, 0.66], "volume_per_cation_site_A3": 24.57, "by_element": {"Ga": {"coordination": 3.9, "bond_A": 1.951, "bader_charge_e": 1.65}, "Sc": {"coordination": 4.0, "bond_A": 2.08, "bader_charge_e": 1.89}, "Lu": {"coordination": 4.0, "bond_A": 2.147, "bader_charge_e": 1.93}, "N": {"coordination": 3.8, "bond_A": 1.979, "bader_charge_e": -1.72}}}, "gap_eV": {"r²SCAN+rVV10": 2.46, "HSE06": 3.26}}}, "changes": {"from": "GaN with Sc on 25% of the cation sites, stress-free", "the barrier to uniform reversal by the layered hexagonal structure, in meV per formula unit": {"r²SCAN+rVV10": -12.0, "r²SCAN": -11.8, "PBEsol": -12.0, "LDA": -12.7, "HSE06": -11.4, "methods_agree_on_the_sign": "yes"}, "the barrier on the lowest free path found, in meV per formula unit": {"r²SCAN+rVV10": -4.7, "r²SCAN": -3.9, "PBEsol": -4.0, "LDA": -5.1, "HSE06": -3.6, "methods_agree_on_the_sign": "yes"}, "the polarisation that reverses by the layered hexagonal structure, in μC/cm²": {"r²SCAN+rVV10": -1.3, "r²SCAN": -1.1, "PBEsol": -1.2, "LDA": -1.3, "methods_agree_on_the_sign": "yes"}}, "r²SCAN+rVV10_structure_at_the_top_by_the_layered_hexagonal_structure": {"cell_A": [[10.282, 0.0, 0.0], [0.0, 11.873, 0.0], [0.0, 0.0, 9.14]], "fractional_positions": {"Ga": "0.9968 0.0055 0.9689; 0.1610 0.2518 0.9659; 0.0008 0.1637 0.2233; 0.1685 0.4066 0.2207; 0.9959 0.0002 0.4724; 0.1599 0.2483 0.4748; 0.9939 0.1688 0.7185; 0.1578 0.4172 0.7190; 0.9982 0.4957 0.9728; 0.1641 0.9238 0.2192; 0.9959 0.4948 0.4693; 0.1640 0.7531 0.4731; 0.9954 0.6654 0.7198; 0.1605 0.9200 0.7204; 0.3320 0.1694 0.2205; 0.4980 0.4121 0.2232; 0.5057 0.2481 0.4754; 0.3319 0.4983 0.9676; 0.5040 0.7454 0.9667; 0.5016 0.9209 0.2187; 0.5047 0.7521 0.4737; 0.5049 0.9158 0.7226; 0.8370 0.2509 0.9705; 0.6678 0.1626 0.2200; 0.6700 0.9993 0.4731; 0.8318 0.2465 0.4720; 0.6724 0.1651 0.7250; 0.8358 0.4177 0.7204; 0.6692 0.5034 0.9735; 0.8341 0.7495 0.9719; 0.8347 0.9230 0.2229; 0.6700 0.4990 0.4688; 0.8327 0.7535 0.4708; 0.6764 0.6699 0.7184; 0.8366 0.9170 0.7196", "Sc": "0.1607 0.7543 0.9638; 0.3309 0.9999 0.9698; 0.5044 0.2533 0.9746; 0.3343 0.9981 0.4701; 0.3297 0.1717 0.7196; 0.5085 0.4195 0.7201; 0.3360 0.6682 0.2195; 0.3282 0.4928 0.4694; 0.3347 0.6689 0.7178; 0.6730 0.9956 0.9693; 0.8312 0.4071 0.2223; 0.6635 0.6705 0.2239", "Lu": "0.0003 0.6661 0.2261", "N": "0.9997 0.0022 0.2217; 0.1660 0.2440 0.2217; 0.9977 0.1638 0.4714; 0.1532 0.4094 0.4718; 0.9975 0.0045 0.7202; 0.1514 0.2548 0.7201; 0.9979 0.1694 0.9711; 0.1657 0.4170 0.9688; 0.0084 0.4852 0.2208; 0.1724 0.7641 0.2148; 0.0000 0.6638 0.4765; 0.1558 0.9148 0.4719; 0.9974 0.5014 0.7215; 0.1567 0.7550 0.7237; 0.9903 0.6594 0.9694; 0.1552 0.9260 0.9686; 0.3341 0.0045 0.2221; 0.5007 0.2466 0.2222; 0.3332 0.1756 0.4759; 0.5101 0.4117 0.4757; 0.3334 0.9934 0.7197; 0.5119 0.2459 0.7277; 0.3249 0.1740 0.9652; 0.5014 0.4267 0.9679; 0.3320 0.4880 0.2249; 0.4989 0.7623 0.2233; 0.3324 0.6733 0.4710; 0.5108 0.9144 0.4732; 0.3238 0.4948 0.7134; 0.5138 0.7522 0.7180; 0.3386 0.6627 0.9681; 0.5006 0.9058 0.9687; 0.6667 0.0005 0.2209; 0.8337 0.2362 0.2273; 0.6669 0.1632 0.4717; 0.8316 0.4139 0.4719; 0.6707 0.0001 0.7223; 0.8322 0.2520 0.7161; 0.6796 0.1691 0.9737; 0.8325 0.4146 0.9713; 0.6564 0.4948 0.2206; 0.8284 0.7647 0.2276; 0.6686 0.6649 0.4712; 0.8333 0.9184 0.4742; 0.6811 0.5085 0.7226; 0.8367 0.7535 0.7155; 0.6706 0.6678 0.9718; 0.8447 0.9106 0.9691"}}, "run_times": ["one route's r²SCAN+rVV10 relaxations and elastic bands in our DFT code, with starts and steps from PET-MAD (96 atoms): 2,515 s on 8 vCPUs (Intel Xeon).", "a search for paths with PET-MAD, and its r²SCAN+rVV10 saddles in our DFT code, 2 runs (96 atoms): 4,381 to 14,994 s each on 8 vCPUs (Intel Xeon).", "r²SCAN+rVV10 single points in our DFT code, with a search for lower electronic states and Bader charges (96 atoms): 824 s on 8 vCPUs (AMD EPYC).", "the phases, bands and saddle relaxed again in r²SCAN, in our DFT code, with steps from PET-MAD (96 atoms): 742 s on 8 vCPUs (Intel Xeon).", "r²SCAN single points in our DFT code, with a search for lower electronic states (96 atoms): 440 s on 8 vCPUs (AMD EPYC).", "the phases, bands and saddle relaxed again in PBEsol, in our DFT code, with steps from PET-MAD (96 atoms): 639 s on 8 vCPUs (Intel Xeon).", "PBEsol single points in our DFT code, with a search for lower electronic states (96 atoms): 100 s on 8 vCPUs (AMD EPYC).", "the phases, bands and saddle relaxed again in LDA, in our DFT code, with steps from PET-MAD (96 atoms): 426 s on 8 vCPUs (Intel Xeon).", "LDA single points in our DFT code, with a search for lower electronic states (96 atoms): 152 s on 8 vCPUs (Intel Xeon).", "HSE06 single points in our DFT code, with a search for lower electronic states (96 atoms): 2,381 s on 16 vCPUs (Intel Xeon).", "r²SCAN+rVV10 single points in our DFT code, with a search for lower electronic states and Berry phases (96 atoms): 574 s on 8 vCPUs (AMD EPYC).", "r²SCAN single points in our DFT code, with a search for lower electronic states and Berry phases (96 atoms): 806 s on 8 vCPUs (Intel Xeon).", "PBEsol single points in our DFT code, with a search for lower electronic states and Berry phases (96 atoms): 188 s on 8 vCPUs (Intel Xeon).", "LDA single points in our DFT code, with a search for lower electronic states and Berry phases (96 atoms): 206 s on 8 vCPUs (Intel Xeon)."]}